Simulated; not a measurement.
{"formula": "InS", "space_group": "Immm", "property": "band gap under pressure", "method": {"name": "r²SCAN+rVV10, from cells of slightly less and more volume with the shape and atoms relaxed, at 0 K", "program": "dft", "known_error": "In our tests of r²SCAN on nine mostly stiff crystals without moments, the gap's dE/d ln V was on average 1.0 eV from the measured one and its dE/dP 7 meV per GPa, though a soft crystal's error per GPa can be many times that."}, "notes": ["The remaining notes are on the crystal's structure and ground state.", "The gap in r²SCAN+rVV10 is typically 20 to 30% too narrow, by our tests."], "caution": "Some of these results are doubtful; see the notes after them.", "values": {"gap_slope_with_pressure_meV_per_GPa": null, "gap_slope_with_log_volume_eV": null, "least_direct_gap_slope_with_log_volume_eV": -3.21, "hydrostatic_bulk_modulus_GPa": 41.0}, "structure": {"cell": {"a": 3.902, "b": 5.578, "c": 9.54}, "sites": [["In", "4i", 0, 0, 0.1451], ["S", "4j", 0.5, 0, 0.312]], "relaxed_in": "r²SCAN+rVV10", "starting_structure": "a calculated one from the Alexandria database"}, "ground_state": {"method": "r²SCAN+rVV10", "program": "dft", "energy_above_hull_meV_per_atom": 21, "band_gap_eV": 1.76, "magnetic_order": "none"}, "notes_on_the_results": {"notes": ["With 2% less and more volume (steps of 0.02 in ln V), and the shape and atoms relaxed, the pressure changes by +0.85 and −0.79 GPa, which is a bulk modulus of 41.0 GPa. Each 1% of volume changes a by 0.48%, b by 0.20% and c by 0.32%.", "The r²SCAN+rVV10 gap changes by −5 meV when squeezed and by −13 meV when stretched. Those make no single slope, as the top of the valence bands moves to another k-point when stretched. The squeezed side alone gives a dE/d ln V of 0.24 eV and the stretched side −0.65, and neither counts as a result.", "The least direct gap changes by +64 meV when squeezed and by −64 meV when stretched, so its dE/d ln V is −3.21 eV and its dE/dP is 78.2 meV per GPa.", "The remaining notes are on the crystal's structure and ground state.", "The crystal's relaxation began in space group C2/m with 4 atoms in the primitive cell, and ended within 0.03 Å of the higher symmetry of space group Immm.", "The crystal's strongest bonds, judged by their lengths, formed layers before its relaxation, and now form a three-dimensional network.", "The crystal lies 21 meV per atom above another structure of this formula, a measured one (COD 1540925) in space group Pnnm."]}, "run_times": {"this_property": ["r²SCAN+rVV10 relaxation in a fixed cell, 9 runs (4 atoms, 384 k-points): from 7 s (1 step) to 10 s (6 steps) on 16 vCPUs, summing to 73 s.", "r²SCAN+rVV10 single point with band energies, 3 runs (4 atoms): from 7 s (96 k-points, bands at 44 k-points) to 9 s (80 k-points, bands at 83 k-points) on 4 vCPUs, summing to 23 s.", "Together these used 21 vCPU-minutes."]}}